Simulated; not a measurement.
{"formula": "C8H6Br2HgN4", "space_group": "P2_1/c", "property": "band gap", "method": {"name": "HSE06, without phonons or spin–orbit coupling, but for the values that name the coupling", "program": "dft", "known_error": "In our tests on 150 semiconductors to which it gave 1 to 4 eV, HSE06 missed the measured gap by 0.3 eV on average, and was up to about 1 eV too narrow in ionic ones."}, "notes": ["The change that spin–orbit coupling makes to the gap is from HSE06 made self-consistent with it.", "In our tests on 16 gaps under 4 eV, HSE06 with the coupling was 0.2 eV narrower than measured on average, and it can be 1 eV narrower in an ionic crystal.", "Coordinates of k are in the reciprocal axes of the conventional cell."], "values": {"band_gap_eV": 3.14, "gap_type": "indirect", "valence_top_at": "Γ", "conduction_bottom_at": "zone-boundary point k = (0.5, 0, 0)", "least_direct_gap_eV": 3.17, "least_direct_gap_at": "Γ", "band_gap_with_spin_orbit_eV": 3.09, "least_direct_gap_with_spin_orbit_eV": 3.13}, "structure": {"cell": {"a": 10.716, "b": 3.947, "c": 12.744, "beta": 93.95}, "sites": [["Hg", "2a", 0, 0, 0], ["C", "4e", 0.2466, 0.2096, 0.3494], ["C", "4e", 0.3239, 0.0001, 0.9944], ["C", "4e", 0.3682, 0.1531, 0.3212], ["C", "4e", 0.4457, 0.0623, 0.967], ["N", "4e", 0.2255, 0.1133, 0.9354], ["N", "4e", 0.4674, 0.2341, 0.8793], ["H", "4e", 0.166, 0.1108, 0.3031], ["H", "4e", 0.3057, 0.6453, 0.5639], ["H", "4e", 0.3858, 0.0124, 0.2504], ["Br", "4e", 0.0906, 0.5978, 0.1413]], "relaxed_in": "r²SCAN+rVV10", "starting_structure": "a measured one from the Crystallography Open Database"}, "ground_state": {"method": "r²SCAN+rVV10", "program": "dft", "energy_above_hull_meV_per_atom": 273, "band_gap_eV": 2.2, "band_gap_with_spin_orbit_eV": 2.17, "magnetic_order": "none"}, "notes_on_the_results": {"notes": ["At their nearest, the two edges' k-points lie 0.29 Å⁻¹ apart.", "The remaining notes are on the crystal's structure and ground state.", "Its volume ends 5% smaller than in the measured structure from which it began. The calculation leaves out thermal and zero-point expansion."]}, "run_times": {"this_property": ["HSE06 single point with band energies (42 atoms, 24 k-points, bands at 5 k-points): 49 s on 32 vCPUs (AMD EPYC).", "HSE06 single point with band energies (42 atoms, 10 k-points, bands at 2 k-points): 30 s on 16 vCPUs (AMD EPYC).", "HSE06+SOC single point with band energies (42 atoms, 10 k-points, bands at 2 k-points): 2.4 min on 32 vCPUs (AMD EPYC).", "Together these used 1.9 vCPU-hours."]}}